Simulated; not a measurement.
{"formula": "CuCoCrF6", "space_group": "P-31c", "property": "band gap", "method": {"name": "HSE06, without phonons or spin–orbit coupling", "program": "dft", "known_error": "In our tests on 44 magnetic insulators of 3d metals, HSE06 missed the measured gap, mostly an edge of absorption, by 0.7 eV on average, and was usually too wide."}, "notes": ["The least direct gap is taken within one spin.", "HSE06's band edges were sought on its k-mesh, at points where the ground state's bands lie at or near their edges, and where its own levels pointed to a narrower gap. So a place that symmetry doesn't fix is usually taken from those bands, and is only rough.", "Coordinates of k are in the reciprocal axes of the conventional cell.", "The remaining notes are on the crystal's structure and ground state.", "r²SCAN+U can choose the wrong magnetic order, or give one to a crystal that really has none."], "caution": "The crystal's structure or ground state is in some doubt; see the notes after the results.", "values": {"band_gap_eV": 2.42, "gap_type": "indirect, but nearly direct", "valence_top_at": "M", "conduction_bottom_at": "near k = (0.45, −0.23, 0.35)", "least_direct_gap_eV": 2.44, "least_direct_gap_at": "near k = (0.57, −0.17, 0.28)", "sizes_of_the_largest_moments_within_atomic_spheres_μB": {"Co": 2.66, "Cr": 2.47}}, "structure": {"cell": {"a": 5.225, "c": 9.051}, "sites": [["Cu", "2b", 0, 0, 0], ["Co", "2c", "1/3", "2/3", 0.25], ["Cr", "2d", "2/3", "1/3", 0.25], ["F", "12i", 0.017, 0.3584, 0.6353]], "relaxed_in": "r²SCAN+U (U = 2.3 eV on Co and 1 eV on Cr)", "starting_structure": "a calculated one from the Alexandria database"}, "ground_state": {"method": "r²SCAN+U", "program": "dft", "energy_above_hull_meV_per_atom": 111, "band_gap_eV": 0.83, "magnetic_order": "ferromagnetic", "kind_of_order_is_decided_in_this_method": false}, "notes_on_the_results": {"notes": ["Both edges belong to the majority spin.", "The remaining notes are on the crystal's structure and ground state.", "The magnetic order is undecided, since the lowest states are too close to rank with confidence.", "The gap depends on the order: in r²SCAN+U and on the same k-points, another state, with opposed spins and no net moment, has a gap that is 0.09 eV wider."]}, "run_times": {"this_property": ["HSE06 single point with band energies (18 atoms, 48 k-points, bands at 4 k-points, spin-polarised): 69 s on 16 vCPUs (AMD EPYC)."]}}